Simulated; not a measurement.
{"step": "IrH(CO)4* → Ir(CO)4* + H*", "covered_by": "CO*, 6 in the cell, or 5.8 a nm²", "face": "Ir(111)", "about": "Part of a network of reactions for the thermal atomic layer deposition of Ir on itself. The slab was cut from the crystal at rev-vdW-DF2's lattice (a = 3.859 Å), and is 11.1 Å thick, with its lowest 67% of atoms held. In rev-vdW-DF2's tests of this slab with Cl, CO and an adatom, a finer k-mesh than the energies' moved an energy of adsorption by up to 0.02 eV (1.0%), a wider cell (where the site was the same) by 0.05 eV (2.3%), and more held layers by 0.06 eV (2.9%), where the percentages are of those energies' mean size.", "method": "Plane-wave PAW DFT in our DFT code. rev-vdW-DF2 made the structures and vibrations, from starts that learned potentials proposed, and r²SCAN+rVV10, optB88-vdW and RPBE are single points on those structures. optB88-vdW is close kin to rev-vdW-DF2, so their agreement shows little. RPBE has no dispersion, so it binds large fragments too weakly, to the slab and to each other. A star marks what is adsorbed. Energies are electronic, with no zero-point energy unless they say so. PET-MAD ran with D3 dispersion. The slab is Ir96, with its lowest 64 atoms held, in a cell of 1.03 nm² by 30 Å, with a dipole correction. Its k-mesh is 2×2 shifted for structures and 3×3 shifted for energies, which are extrapolated from a Gaussian smearing of 0.2 eV. Each energy had a search for lower electronic states. rev-vdW-DF2's also tested for a magnet, and the other methods have spin only where it found one. In a bond or a structure the slab's atoms are marked (s) and the layer's (l), and z is from the slab's highest atom under the layer alone. Atoms count as bonded within 1.22 times the sum of their covalent radii plus 0.1 Å, and hollows of different stacking aren't told apart. Wavenumbers are with the slab held still, so by the reduced mass the stretch of a bond to one of its atoms is too low, by up to about half where that atom is much the lighter. The layer is held still too, so the stretch of a heavy atom's bond to one of its light atoms can be several times too low. The layer's copies are spectators, and whatever the equation names is added to them. Every structure has that same count, which stay whole on the slab but are arranged anew, and its energy is taken against the layer alone, as its own search arranged it, which needn't be the lowest way. What is added can squeeze the spectators into the rest of a small cell, which can cost more than on a wide face at this coverage. Only a metal atom that is added, bare or in a complex, may bond to spectators, and not if one of its ligands is their like. Any other bond to one counts as another species, and so as another step. Whether such a layer would form, or last at a process's temperature, isn't tested here. Each reactant and product is at its lowest found, in a cell of its own with the whole layer. But IrH(CO)4* was sought by landing the free molecule, so a lower form may lie behind a barrier. A path may pass through such a form, and the values still count from the given one.", "the_layer_alone_in_rev-vdW-DF2": {"copies_by_their_bonds": {"C to 1 Ir": 6}}, "search": "The learned potential PET-MAD began 18 scans and 40 guesses with the bonds half made, tried tops in 80 further arrangements of the spectators, and refined the lowest. DFT tried 3 of its lowest paths, and a lower one may exist. Moves between sites, of the spectators too, are taken to be faster than the step.", "known_errors": ["Against 15 barriers of small molecules on Ru, Rh, Ir and NiAl, derived from measurements (three are those of functionals that match molecular beams, one of them RPBE), the mean absolute error was 0.41 eV (46% of the mean size) in rev-vdW-DF2, 0.50 (55%) in r²SCAN+rVV10, 0.35 (39%) in optB88-vdW and 0.16 (18%) in RPBE. On average rev-vdW-DF2 put the 7 from the gas 0.56 eV (77%) too low, the 5 splittings on the surface 0.29 eV (31%) too low and the 3 recombinations 0.28 eV (22%) too high. In rev-vdW-DF2, 29 differences between them of over 0.2 eV (0.87 on average) were 58% off, and 86% had the right sign. So rev-vdW-DF2 missed our pass mark (0.2 eV and 25%, with differences under 50% off and 85% right in sign). RPBE met it. Trends between faces are barely tested. No measured case had a halogen, a precursor or a large ligand, or was on Mo or a silicide.", "In all 26 whole reactions that were checked against tabulated enthalpies (of metal halides, carbonyls and RuO₄), all four methods put the way from the gaseous precursor to the film too far uphill, by a mean 1.6 to 1.9 eV a molecule (47% to 57% of the mean size). Their spread doesn't show this error, and how it's shared among the steps is unknown.", "That check is of clean faces. Among spectators only two values were checked, water's binding among O on Ru and CO's barrier to burning among O on Rh (with 0.44 of a layer, against the measured 0.5), and the mean absolute error was 0.18 eV (20% of the mean size) in rev-vdW-DF2, 0.33 (37%) in r²SCAN+rVV10, 0.18 (21%) in optB88-vdW and 0.27 (30%) in RPBE. These are too few for a pass.", "A lower arrangement may exist. A fragment that is no step's reactant has seldom had such a start.", "Of 161 random states and tops on covered faces, a search twice as long from another seed found one lower by over 0.1 eV for 29 (18%), by 1.12 eV at most, and only a higher one for 25. It found one for 1 of the 2 that had none.", "In 14 random cases with no spin in the narrower cells, VASP's r²SCAN+rVV10 gave the saddles' heights over their two ends within 0.008 eV of this program's on average (1.0% of their mean size), and 0.04 eV at worst."], "outcome": "On the lowest proposed path DFT couldn't converge this step's saddle, so the barrier is only an estimate, which may be too high or too low. The top is no stationary point: DFT relaxed it with its reacting coordinates held where PET-MAD's path was highest, and with springs on any other bond within the adsorbate that was about to part. ", "entrance": "PET-MAD pressed the molecule through the layer onto the slab and lifted it off in several ways, and DFT relaxed only the highest point of the lowest one or two, with the height of its centre held and springs that keep its bonds from stretching far, which can raise it. A point whose layer then moved by over 0.8 Å is passed over, so the easiest way in may be lower. It lay 5.6 Å from the slab, and at -0.16 eV against the free molecule in rev-vdW-DF2. So no clear barrier over the gas was seen, but the potential may hide one further in.", "in_rev-vdW-DF2": {"apart": {"IrH(CO)4*": "Ir to 3 Ir; C to 1 Ir (×2); H to 1 Ir", "H*": "H to 1 Ir"}, "at_the_top": {"bonds_to_the_slab_Å": {"Ir1–Ir(s)": [2.69, 2.71, 2.83], "C2–Ir(s)": [1.99], "C6–Ir(s)": [1.97], "H10–Ir(s)": [1.62]}, "own_bonds_Å": {"Ir1–C2": 2.11, "C2–O3": 1.18, "Ir1–C4": 1.89, "C4–O5": 1.15, "Ir1–C6": 2.15, "C6–O7": 1.18, "Ir1–C8": 1.9, "C8–O9": 1.15}, "bader_charge_e": -0.17, "bader_charges_e": {"Ir1": 0.55, "C2": 0.8, "O3": -1.08, "C4": 1.02, "O5": -1.06, "C6": 0.81, "O7": -1.08, "C8": 1.0, "O9": -1.06}, "work_function_eV": {"the_layer_alone": 6.11, "with_it": 5.91}, "to_the_nearest_spectators_Å": ["H10–C(l) 2.55", "C2–C(l) 2.87", "O3–C(l) 2.98"], "structure_Å": "Ir1 0.00 0.00 2.15; C2 2.08 0.09 1.80; O3 3.02 -0.02 2.51; C4 -0.03 1.53 3.26; O5 -0.09 2.45 3.94; C6 -2.09 0.36 1.80; O7 -3.01 0.44 2.53; C8 0.03 -1.14 3.66; O9 0.09 -1.79 4.61; H10 0.74 -2.39 1.27; Ir(s) 1.49 0.54 -0.05; Ir(s) -1.44 0.58 -0.05; Ir(s) 0.05 -1.77 -0.06; C(l) -1.20 -3.96 1.79; C(l) 2.81 2.86 1.81; C(l) 5.50 -1.51 1.82"}}, "notes": ["The clean face's top is no saddle.", "In RPBE the reactant lies above the free molecule at this structure, so barriers and rates from that state mean little there."], "doubts": ["Some of these results are doubtful; see the notes after them."], "notes_on_the_results": {"doubts": ["In rev-vdW-DF2 3 of 4 starts of IrH(CO)4* didn't stay as they were. The lowest of those became IrH(CO)3* + CO*, 0.56 eV below the given state, which may be short-lived.", "On PET-MAD 10 of 56 starts of IrH(CO)4* broke up, so it may split where it reaches the slab, as most of those starts put it in a ready hole in the layer. Its state is only the lowest that stayed whole."]}, "run_times": ["a search for a fragment's layers with the learned potential PET-MAD (136 atoms): 3,047 s on 16 vCPUs (AMD EPYC).", "anneals by molecular dynamics, and relaxations with a learned potential, and not DFT (108 atoms): 97 s on one shared H100.", "relaxations with a learned potential, and not DFT (108 atoms): 1 s on one shared H100.", "rev-vdW-DF2 relaxation of a slab in our DFT code, 5 runs (108 atoms): 97 to 258 s each on 16 vCPUs (AMD EPYC, Intel Xeon).", "rev-vdW-DF2 single point on a slab in our DFT code, with a search for lower electronic states, 4 runs (108 to 118 atoms): 56 to 1,232 s each on 16 vCPUs (AMD EPYC, Intel Xeon).", "a search for a fragment's poses with the learned potential PET-MAD (106 atoms): 2,146 s on 16 vCPUs (AMD EPYC).", "a search for a step's saddles with the learned potential PET-MAD, 2 runs (106 to 118 atoms): 1,161 to 2,263 s each on 16 vCPUs (AMD EPYC).", "a search for a fragment's poses among spectators with the learned potential PET-MAD (118 atoms): 1,529 s on 16 vCPUs (Intel Xeon).", "rev-vdW-DF2 search for a saddle and its ends in our DFT code, with the learned potential PET-MAD choosing the steps (118 atoms): 2,540 s on 16 vCPUs (AMD EPYC).", "r²SCAN+rVV10 single point on a slab in our DFT code, with a search for lower electronic states, 2 runs (108 to 118 atoms): 286 to 801 s each on 16 vCPUs (AMD EPYC, Intel Xeon).", "optB88-vdW single point on a slab in our DFT code, with a search for lower electronic states, 2 runs (108 to 118 atoms): 96 to 101 s each on 16 vCPUs (AMD EPYC).", "RPBE single point on a slab in our DFT code, with a search for lower electronic states, 2 runs (108 to 118 atoms): 122 to 135 s each on 16 vCPUs (AMD EPYC, Intel Xeon).", "rev-vdW-DF2 force constants of an adsorbate by finite differences in our DFT code, 2 runs (118 atoms): 744 to 793 s each on 16 vCPUs (AMD EPYC)."]}